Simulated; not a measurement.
{"property": "capture of carriers at a defect's level", "host": "α-Al₂O₃", "formula": "Al2O3", "space_group": "R-3c", "defect": "Ca on a site of Al next to a vacancy of Al", "symbol": "Ca_Al–v_Al", "level": "(-2/-3)", "series": ["Capture at the levels of Ca_Al–v_Al in α-Al₂O₃", "Capture at the (-2/-3) level of Ca_Al in α-Al₂O₃, alone and with a neighbouring defect", "Capture at the (-2/-3) level of v_Al in α-Al₂O₃, alone and with a neighbouring defect"], "method": "Every value is calculated by DFT, and not measured, in our plane-wave PAW DFT code. Each is under its method's name: the screened hybrid HSE06; DD-r²SCAN, which is r²SCAN with a share of 1/ε∞ = 0.322 of unscreened exact exchange; the middle-range hybrid HISS; or plain r²SCAN, whose gap is too narrow. The cell has 190 sites, on r²SCAN's lattice, with one mean-value k-point and smooth cutoffs centred on 510 eV (HSE06 and HISS) and 540 eV (DD-r²SCAN and r²SCAN). Each charge's start came from a search of many sites, shapes and spins in r²SCAN and HSE06, on an earlier build. HSE06 relaxed those starts. To find two states that a downhill path joins, one charge's structure is then given the other charge and relaxed. Each method relaxed both states at those spins, and followed each along the line through the minima, with closed shells kept unpolarised. Lower electronic states were searched for at both minima's structures, and not at the other points. The points take a looser SCF tolerance than the default, which moved a test's energy by under 0.2 meV. Where the carrier leaves its orbital on the defect, the difference of the two curves is extended as a straight line. Levels have Kumagai and Oba's correction (Phys. Rev. B 89, 195205), and count from that method's own band edges. The ions beyond the cell are added, as a second vibration that a point charge displaces, to the relaxation energies, Huang–Rhys factors, light, barriers and cross-sections. Cross-sections follow Alkauskas, Yan and Van de Walle (Phys. Rev. B 90, 075202), on each method's anharmonic curves. All take HSE06's electron–phonon coupling with the bands within 26 meV of the edge, uncorrected for the cell's charge, and a point charge's Sommerfeld factor at HSE06's harmonic mean mass. That analysis is by our own code. There is no spin–orbit coupling, dispersion term, vibrational entropy or narrowing of the gap by vibrations.", "lab_check": {"result": "This kind missed most of the marks that were set before it was compared with measurements. Only its levels passed. The figures are HSE06's, mostly for Si, Ge and GaN, and no gate oxide or silicon nitride was checked.", "levels": "Passed in HSE06 and DD-r²SCAN, and missed in the other two. 55 of 57 were found, and missed by 0.13 eV on average (10% of the gap), and by up to 0.67. DD-r²SCAN's missed by 0.13, HISS's by 0.18 and r²SCAN's by 0.28. Differences within a host missed by 0.14 eV, which is 90% of their mean size, though those over 0.2 eV had the right sign in 93% of pairs. The only three in oxides (Ga₂O₃ and ZnO) were all about 0.4 eV too shallow (34 to 71% of their depth). HSE06's gaps of GaN and AlN are 8% too narrow, and the other hybrids' 5 to 16% too wide. Oxides' gaps may be further off.", "relaxation_energies": "Missed. 20 were too large by 0.17 eV on average (53% of the measured mean), as an offset and not a factor, and the other hybrids' were larger still. In GaN about 0.07 eV of that comes from how the measured ones are defined. Changes within a host were good to 28%, and those over 0.1 eV had the right sign in 96% of pairs. Ten phonon energies were 37% too low, largely as they leave out the ions beyond the cell.", "light": "Missed. All 16 energies were too low, by 0.45 eV on average (17%; DD-r²SCAN's missed by 12% and HISS's by 11%) and by up to 1.3 in ZnO, though changes over 0.2 eV within a host all had the right sign. Ten widths in GaN were within 11% on average, but their order was unreliable.", "cross_sections": "Missed badly. 30 of 44 got a value. The 16 that release under three times their relaxation energy were off by a median factor of 10, and by up to 10⁵. The other 14 were off by a median factor of about 6,000, and by up to 10¹⁰ or more, nearly all too low, as were all 7 at attractive centres.", "barriers": "Missed. The cross-sections' own had a value for only 11, which missed by 0.02 eV on average, or as much as their size. Of the 16 classical barriers on the curves, 8 were under 0.1 eV, and the rest were 0.12 to 2.3 eV. So a high barrier or a small cross-section here doesn't show that the real capture is slow."}, "known_error": "A random sample, of 69 levels of 25 defects, was repeated in HSE06 in a cell about twice as large, at one k-point. In gaps over 2 eV the levels moved by 0.3% of the gap on average, the relaxation energies by 1.5% of their mean and the barriers by 5% of theirs. In narrower gaps those were 1.3%, 7% and 27%, the last mostly in a few cases. Cross-sections typically moved under twofold, but at worst by over 10⁵ (in Ge). By the later, fuller set of those repeats, about one in nine distances between the minima, and one in seven Huang–Rhys factors, moved by 10% or more. Searching 26 crossings in all coordinates changed their barriers by about 20% of their mean, and lowered 5 by over 0.1 eV. In a small cell, VASP's HSE06 repeated 172 sums of the two relaxation energies to 0.3% of their mean in the wider gaps, and to 0.5% in the narrower. In one more it ended in another electronic state, and was 55% higher. A barrier that rests on an extended curve is rough. Searching 61 defects again, with three times the random moves, found a lower state at 7 of their 183 stable charges (4%).", "definitions": "Q is the mass-weighted distance along the straight line from the higher charge's minimum (x = 0) to the lower's (x = 1). A charge's relaxation energy is its energy at the other's structure above its own minimum. Its phonon energy is from the cell's curvature along Q about that minimum, and its Huang–Rhys factor counts the phonons in its relaxation. A barrier on the curves is the least classical energy at which the two states meet, with the carrier at its band's edge. Tunnelling or a crossing off the line can make a real activation energy far lower, and a repulsive centre's field adds to it. Marcus's is (released − λ)²/4λ, for the mean relaxation energy λ, where the two are within twofold. A capture is inverted if it releases more than the final charge's relaxation energy. Light's energies are vertical ones, between the level and that band's edge. They're given where they lie in the gap and both charges keep the carrier on the defect, and don't show that it glows. A width is at half height, for a Gaussian. It takes one vibration along the line for all those in the cell, and so is narrower than they would give wherever soft and stiff ones both take part. A cross-section is for direct capture by many phonons alone, into one final structure, and is the coefficient over √(3kT/m), with the density-of-states mass. It leaves out capture through excited or hydrogen-like states, other vibrations, Auger capture and light, so a real one can be far larger. The carrier is taken to be in its band, though many oxides trap holes by themselves. A host's atom between the sites, with an empty site beside it, has sometimes just swung aside by about 1 Å, with its bonds whole. A small v is a vacancy.", "notes_with_values_in_HSE06_unless_they_name_another_method": ["Some of these results are doubtful; see the notes after them."], "band_gap_eV": {"HSE06": 8.11, "DD-r²SCAN": 10.15, "HISS": 9.45, "r²SCAN": 7.15}, "level_above_valence_band_eV": {"HSE06": 2.42, "DD-r²SCAN": 3.22, "HISS": 3.0, "r²SCAN": 1.33}, "distance_between_the_minima_u½Å": {"HSE06": 3.13, "DD-r²SCAN": 3.67, "HISS": 3.67, "r²SCAN": 3.1}, "longest_move_of_an_atom_Å": {"HSE06": 0.44, "DD-r²SCAN": 0.49, "HISS": 0.49, "r²SCAN": 0.43}, "part_of_each_relaxation_energy_from_ions_beyond_the_cell_eV": 0.39, "states": [{"charge": -2, "net_spin_μB": 0, "structure_in_HSE06": "One Al lies between the sites, with 6 O at 1.83 to 1.98 Å. One Ca lies 0.44 Å from a 6-fold site of Al, with 7 O at 2.12 to 2.89 Å. A 6-fold site of Al is empty, 2.02 Å from the Al and 2.46 Å from the Ca. A 6-fold site of Al is empty, 1.83 Å from the Al and 5.12 Å from the Ca. The two empty sites are 3.85 Å apart. Those two atoms are 3.60 Å apart. Of the host's other atoms, these have drawn together: O–O from 2.53 to 1.45 Å.", "relaxation_energy_eV": {"HSE06": 2.4, "DD-r²SCAN": 3.32, "HISS": 3.45, "r²SCAN": 1.06}, "phonon_energy_meV": {"HSE06": 88, "DD-r²SCAN": 90, "HISS": 93, "r²SCAN": 80}, "Huang_Rhys_factor": {"HSE06": 26.0, "DD-r²SCAN": 36.0, "HISS": 36.0, "r²SCAN": 12.0}}, {"charge": -3, "net_spin_μB": 1, "structure_in_HSE06": "One Al lies between the sites, with 6 O at 1.83 to 1.97 Å. One Ca lies 0.31 Å from a 6-fold site of Al, with 6 O at 2.07 to 2.35 Å. A 6-fold site of Al is empty, 2.01 Å from the Al and 2.56 Å from the Ca. A 6-fold site of Al is empty, 1.84 Å from the Al and 5.12 Å from the Ca. The two empty sites are 3.85 Å apart. Those two atoms are 3.62 Å apart.", "relaxation_energy_eV": {"HSE06": 4.98, "DD-r²SCAN": 5.4, "HISS": 5.5, "r²SCAN": 4.69}, "phonon_energy_meV": {"HSE06": 54, "DD-r²SCAN": 53, "HISS": 52, "r²SCAN": 52}, "Huang_Rhys_factor": {"HSE06": 89.0, "DD-r²SCAN": 99.0, "HISS": 100.0, "r²SCAN": 86.0}}], "electron_capture": {"reaction": "Ca_Al–v_Al(-2) + e⁻ → Ca_Al–v_Al(-3)", "centre": "repulsive", "energy_released_eV": {"HSE06": 5.7, "DD-r²SCAN": 6.93, "HISS": 6.45, "r²SCAN": 5.82}, "barrier_rests_on_an_extended_curve_in": "HSE06, DD-r²SCAN, HISS and r²SCAN", "barrier_on_the_curves_eV": {"HSE06": 0.03, "HISS": 0.06, "r²SCAN": "0.1 to 0.2, by where the extension begins"}, "Marcus's_barrier_eV": {"DD-r²SCAN": 0.38, "HISS": 0.22}, "emitted_light_eV": {"HSE06": 0.72, "DD-r²SCAN": 1.53, "HISS": 0.95, "r²SCAN": 1.13}, "absorbed_light_that_frees_the_carrier_eV": {"HSE06": 8.1, "r²SCAN": 6.88}, "doubts_on_the_cross_section": "In HSE06, DD-r²SCAN and HISS the curves cross close to the minimum at which the coupling was taken, where a coupling that is linear in the move vanishes, so the cross-section may be off tenfold or more, mostly by being too small.", "direct_multiphonon_cross_section_at_300_K_cm²": {"HSE06": 7.2e-20, "DD-r²SCAN": 3.2e-20, "HISS": 6.9e-20}, "its_range_among_the_hybrids_in_decades": 0.4, "in_HSE06": {"coupling_eV_per_u½Å": 0.2, "coupling_taken_at": "Ca_Al–v_Al(-2)", "Sommerfeld_factor_at_300_K": 0.00023, "coefficient_at_300_K_cm³_per_s": 1.4e-12, "cross_section_cm²": {"150 K": 5.6e-21, "450 K": 2.4e-19}, "its_activation_energy_near_300_K_eV": 0.08}}, "hole_capture": {"reaction": "Ca_Al–v_Al(-3) + h⁺ → Ca_Al–v_Al(-2)", "centre": "attractive", "energy_released_eV": {"HSE06": 2.42, "DD-r²SCAN": 3.22, "HISS": 3.0, "r²SCAN": 1.33}, "barrier_rests_on_an_extended_curve_in": "r²SCAN", "barrier_on_the_curves_eV": {"HSE06": 0.0, "DD-r²SCAN": 0.0, "HISS": 0.08, "r²SCAN": "0.0 to 0.2, by where the extension begins"}, "Marcus's_barrier_eV": {"DD-r²SCAN": 0.07, "HISS": 0.12}, "emitted_light_eV": {"r²SCAN": 0.27}, "absorbed_light_that_frees_the_carrier_eV": {"HSE06": 7.4, "DD-r²SCAN": 8.62, "HISS": 8.5, "r²SCAN": 6.02}, "doubts_on_the_cross_section": "A value over 2.0e-14 cm² passes what s-wave scattering allows at 300 K, so it only shows that the capture is very fast.", "direct_multiphonon_cross_section_at_300_K_cm²": {"HSE06": 5.5e-14, "DD-r²SCAN": 7.6e-14, "HISS": 1.3e-14}, "its_range_among_the_hybrids_in_decades": 0.8, "in_HSE06": {"coupling_eV_per_u½Å": 0.0061, "coupling_taken_at": "Ca_Al–v_Al(-2)", "Sommerfeld_factor_at_300_K": 46.0, "coefficient_at_300_K_cm³_per_s": 4.4e-07, "cross_section_cm²": {"150 K": 1.1e-13, "450 K": 3.5e-14}, "its_activation_energy_near_300_K_eV": -0.03}}, "agreement_between_methods": {"the_level_lies": {"in the gap's lower half": "HSE06, DD-r²SCAN, HISS and r²SCAN"}, "the_lower_barrier_on_the_curves_is": {"neither, within 0.05 eV or both too high": "HSE06 and HISS", "the hole's": "DD-r²SCAN"}, "the_electron's_capture_is": {"inverted": "HSE06, DD-r²SCAN, HISS and r²SCAN"}, "the_hole's_capture_is": {"inverted": "HSE06 and r²SCAN", "not inverted": "DD-r²SCAN and HISS"}, "range_of_λ_among_the_hybrids_as_percent_of_its_mean": 19}, "atoms_in_HSE06": {"orbital_that_takes_the_carrier": "By Löwdin's projections at x = 0.5 and one k-point, which can make like atoms differ, it has 44% on O1 (mostly p) and 39% on O6 (mostly p), and 2% on the half of the atoms that is furthest from the defect.", "bonds_and_near_distances_that_change_most_Å_from_-2_to_-3": ["O1–O6 1.452 → 2.201", "Al5–O6 2.400 → 1.824", "O2–O6 3.788 → 4.064", "O1–O5 3.549 → 3.815", "O8–O6 2.624 → 2.850", "O14–Al2 1.897 → 2.042", "Al4–O1 1.930 → 1.792", "O13–Ca1 2.462 → 2.353", "Al5–O15 1.831 → 1.934"], "shortest_distances_between_a_vacancy's_neighbours_Å": ["O–O 1.45 → 2.20 (2.53 in the perfect crystal)", "O–O 2.52 → 2.64 (2.53 in the perfect crystal)", "O–O 2.59 → 2.70 (2.73 in the perfect crystal)", "O–O 2.65 → 2.69 (2.53 in the perfect crystal)", "O–O 2.68 → 2.68 (2.53 in the perfect crystal)", "O–O 2.68 → 2.67 (2.53 in the perfect crystal)"], "columns": "atom | place at x = 0, in Å from the defect's middle | move to x = 1, in Å | moments at x = 0 and 1, in μB | Bader charges likewise", "nearest_atoms": ["Al1 | -0.52 -0.28 -0.72 | -0.01 0.00 0.01 | 0.00 0.00 | 2.58 2.58", "Ca1 | 1.55 0.86 1.99 | 0.07 0.10 -0.06 | 0.00 0.03 | 1.57 1.56", "O1 | 0.43 -0.85 2.67 | 0.30 0.14 0.07 | 0.00 0.61 | -0.90 -1.10", "O2 | 0.32 1.06 0.20 | 0.00 0.01 -0.02 | 0.00 0.00 | -1.69 -1.69", "O3 | -1.45 -1.67 -1.62 | 0.00 0.00 0.01 | 0.00 0.00 | -1.73 -1.73", "O4 | 1.14 -0.42 -1.65 | 0.00 0.00 0.01 | 0.00 0.00 | -1.72 -1.72", "O5 | -2.15 -0.18 0.33 | -0.01 0.01 -0.01 | 0.00 0.00 | -1.72 -1.73", "O6 | -0.83 -1.57 2.67 | -0.43 -0.07 0.09 | 0.00 0.23 | -0.88 -1.52", "O7 | -1.29 1.21 -1.67 | 0.00 0.00 -0.01 | 0.00 0.00 | -1.72 -1.73", "O8 | 0.23 -1.82 0.28 | -0.02 0.03 0.04 | 0.00 0.00 | -1.72 -1.72", "O9 | 0.25 -1.63 -4.00 | 0.00 0.00 0.01 | 0.00 0.00 | -1.71 -1.71", "O10 | 1.04 2.80 2.68 | -0.01 0.03 0.00 | 0.00 0.00 | -1.68 -1.68", "O11 | -2.07 -0.28 -4.00 | 0.00 0.00 0.00 | 0.00 0.00 | -1.71 -1.71", "O12 | 0.26 1.05 -4.00 | 0.00 -0.01 0.00 | 0.00 0.00 | -1.71 -1.71", "O13 | 2.59 2.41 0.38 | 0.00 0.02 -0.02 | 0.00 0.01 | -1.70 -1.69", "Al2 | -0.45 -3.06 1.65 | -0.07 0.14 0.10 | 0.00 0.01 | 2.59 2.59", "Al3 | -0.60 -0.19 4.09 | 0.00 -0.10 -0.16 | 0.00 0.01 | 2.58 2.59", "Al4 | 1.84 -1.83 3.56 | 0.05 0.02 0.01 | 0.00 0.01 | 2.58 2.58", "Al5 | -3.04 -1.67 3.59 | 0.12 -0.01 -0.09 | 0.00 0.01 | 2.58 2.58", "O14 | 0.24 -4.34 0.43 | -0.03 0.02 0.02 | 0.00 0.00 | -1.73 -1.73", "O15 | -4.41 -1.64 4.81 | 0.04 -0.02 -0.03 | 0.00 0.00 | -1.73 -1.73"]}, "curves_in_HSE06": {"columns": "x | Q in u½Å | the cell's energy in eV above its own minimum, of Ca_Al–v_Al(-2) | of Ca_Al–v_Al(-3). Brackets mark a point that the curve leaves out, as one charge's electrons are changing their state there or before it, and a dash one that wasn't obtained.", "points": ["-0.42 | -1.31 | 2.661 | –", "-0.33 | -1.03 | 1.447 | –", "-0.23 | -0.73 | 0.626 | (7.119)", "-0.16 | -0.50 | 0.274 | (6.396)", "0.00 | 0.00 | 0.000 | 4.587", "0.25 | 0.78 | 0.394 | 2.227", "0.50 | 1.56 | 1.155 | 0.857", "0.75 | 2.34 | 1.757 | 0.196", "1.00 | 3.13 | 2.008 | 0.000", "1.21 | 3.78 | 2.208 | 0.152", "1.40 | 4.39 | (2.676) | 0.674", "1.55 | 4.84 | – | 1.471", "1.68 | 5.26 | – | 2.669"]}, "host_crystal": {"primitive_cell_Å": ["-4.7596 0.0000 0.0000", "2.3798 -4.1219 0.0000", "-2.3798 1.3740 4.3321"], "supercell_matrix": [[-2, -3, -1], [0, 2, -1], [3, 0, -1]], "nearest_image_Å": 12.7, "means_over_directions_in_r²SCAN": {"optical_permittivity": 3.1, "static_permittivity": 10.1, "mean_longitudinal_optical_phonon_meV": 108}, "masses_of_one_band_and_valley_in_HSE06": {"electron": {"density_of_states": 0.38, "harmonic_mean": 0.38}, "hole": {"density_of_states": 2.1, "harmonic_mean": 0.9}}}, "notes_on_the_results": {"notes_with_values_in_HSE06_unless_they_name_another_method": ["At the other charge's structure Ca_Al–v_Al(-2) has a lower electronic state than the one whose values are given: by 0.78 eV in HSE06 (net spin 2 μB), 1.47 eV in DD-r²SCAN (net spin 2 μB), 1.29 eV in HISS (net spin 2 μB) and 0.41 eV in r²SCAN (net spin 2 μB).", "In r²SCAN the curves leave out one or more points at or between the minima, from where the energy or slope breaks from their trend, so barriers beyond that are less sure."]}, "run_times": ["HSE06 relaxation and search for lower electronic states in our DFT code, 3 runs (189 atoms): 19 to 32 s each on one H100.", "HSE06 in our DFT code: both charges' relaxations, the points of both curves, and the searches for lower electronic states (189 atoms): 202 s on one H100.", "HSE06 relaxation of the perfect supercell, and band edges in the primitive cell, in our DFT code (190 atoms): 22 s on one H200.", "HSE06 electron–phonon couplings with the band edges in our DFT code (189 atoms): 46 s on one H100.", "DD-r²SCAN in our DFT code: both charges' relaxations, the points of both curves, and the searches for lower electronic states (189 atoms): 281 s on one H100.", "DD-r²SCAN relaxation of the perfect supercell, and band edges in the primitive cell, in our DFT code (190 atoms): 14 s on one H200.", "HISS in our DFT code: both charges' relaxations, the points of both curves, and the searches for lower electronic states (189 atoms): 281 s on one H100.", "HISS relaxation of the perfect supercell, and band edges in the primitive cell, in our DFT code (190 atoms): 28 s on one H200.", "r²SCAN in our DFT code: both charges' relaxations, the points of both curves, and the searches for lower electronic states (189 atoms): 836 s on 32 vCPUs (Intel Xeon Platinum 8488C).", "r²SCAN relaxation of the perfect supercell, and band edges in the primitive cell, in our DFT code (190 atoms): 12 s on 32 vCPUs (AMD EPYC)."]}